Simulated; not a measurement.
{"property": "adsorption energy", "adsorbate": "InCl3", "adsorbate_name": "indium trichloride", "adsorbate_formula": "Cl3In", "surface": "bare CoSi₂(111), ending in a Si–Co–Si trilayer", "series": ["Adsorption of the compounds MCl3 on bare CoSi₂(111), ending in a Si–Co–Si trilayer, changing the central atom M", "Adsorption of InCl3 on bare silicides and aluminides, changing the compound"], "definition": "The energy of the slab with one adsorbate, less those of the relaxed clean slab and the free adsorbate, so that a negative one means binding. It has no zero-point, thermal or spin–orbit term.", "method": "Plane-wave PAW DFT, with a dipole correction and Gaussian smearing of 0.2 eV, extrapolated to none. r²SCAN+rVV10 relaxed the slabs at a cutoff of 570 eV with a shifted 3×3 mesh. rev-vdW-DF2 and vdW-DF2 each relaxed the lowest structure and its references again, with no search of its own (so a looser form may be lower in it) and with the slab scaled to its own lattice, at 510 eV (570 for vdW-DF2). The free adsorbate is in a box, at Γ with 0.01 eV of smearing. The DFT code's cutoffs are the middle of a smooth edge, and its single points have its search for lower electronic states. The slab's runs have no spin.", "slab": "The slab was cut from the bulk crystal, with 3 Si–Co–Si trilayers. The lowest is held at the bulk's places. Its cell has 54 Si and 27 Co, and one adsorbate on one side, which is 0.91 per nm².", "search": "The learned potential PET-MAD with D3 and another learned potential proposed poses from 208 starts and 48 further moves. DFT took a few steps in 13 trials, and went on to relax 4. The search was for the whole molecule, and didn't look for its reactions, whose products may lie much lower. Starts were put in contact, so a barrier may lie between the gas and a structure here.", "known_errors": "This sort of face wasn't checked against measurements. On others r²SCAN+rVV10 mostly bound small adsorbates too strongly, with mean errors of 23% for atoms, radicals and CO on bare metals, 31% for other molecules there and 41% on bare conducting compounds. Against the RPA on its own structures, on Cu, Ru, Mo and TiN, r²SCAN+rVV10 bound molecules more strongly by 0.42 eV on average (44%, in 38 cases), and atoms and radicals by 0.45 eV (12%, in 17). rev-vdW-DF2 did so by 21% and 13%. In 70 random cases, two searches that were at least as thorough as this one differed by over 0.05 eV in five (by up to 1.2 eV, or about 50%), and in a sixth only one of them found a minimum with the molecule whole. So a lower structure is missed in a few per cent or more. In 25 cases, 1.3 to 2 times the area moved the energy by 0.02 eV on average (1%), and 0.19 at most. On ten metallic faces two more held layers moved CO's and O's energies by 0.06 eV on average (2%), and by 0.13 at most.", "notes": ["The energies count from a single molecule, but its vapour can be largely dimers or larger clusters, from which it would bind less strongly."], "adsorption_energy_eV": {"r²SCAN+rVV10": -2.68, "rev-vdW-DF2": -2.35, "vdW-DF2": null}, "why_null": {"vdW-DF2": "It didn't keep this form in that functional. It is split into ClIn (bonded to the surface's Co) and 2 × Cl (bonded to the surface's Si). Within the adsorbate 2 In–Cl bonds opened."}, "agreement": "The 2 functionals agree on the sign. They span 0.33 eV, or 12% of r²SCAN+rVV10's value.", "lower_product_from_another_start": {"about": "So in r²SCAN+rVV10 the whole adsorbate is at best metastable. The barrier to this wasn't calculated and may be high, and other products may lie lower.", "binding": "It is split into Cl2In (bonded to the surface's Co and Si) and Cl (bonded to the surface's Co and Si). Within the adsorbate 1 In–Cl bond opened.", "energy_from_the_same_zero_eV": {"r²SCAN+rVV10": -2.9, "rev-vdW-DF2": -2.51, "vdW-DF2": null}, "why_null": {"vdW-DF2": "It didn't keep this form in that functional. It is split into ClIn (bonded to the surface's Co) and 2 × Cl (bonded to the surface's Si). Within the adsorbate 2 In–Cl bonds opened."}}, "log10_of_the_desorption_rate_per_s": {"about": "Only an estimate, which takes the binding energy for the barrier. Its prefactor of 1e16 per second is assumed, and could be off by two or three powers of ten. Each 0.1 eV of error in the energy is about another, and r²SCAN+rVV10 mostly binds too strongly, so the true rate is probably higher, and may lie outside the range. A reaction may come first.", "150 °C": {"r²SCAN+rVV10": -16, "range_over_the_functionals": [-16, -12]}, "300 °C": {"r²SCAN+rVV10": -8, "range_over_the_functionals": [-8, -5]}}, "in_r²SCAN+rVV10": {"geometry": {"about": "A bond here is a distance within 0.4 Å of the sum of two covalent radii, or 0.3 Å with H.", "binding": "Its In is bonded to 1 Co and 1 Si of the surface; 2 of its Cl are each bonded to 1 Si of the surface.", "bonds_to_the_surface": {"adsorbate In (which had bonds to 3 Cl) to surface Co": {"ang": [2.51], "bond_index_ICOBI": [0.31]}, "adsorbate Cl (which had bonds to 1 In) to surface Si": {"ang": [2.22, 2.22], "bond_index_ICOBI": [0.61, 0.61]}, "adsorbate In (which had bonds to 3 Cl) to surface Si": {"ang": [2.8], "bond_index_ICOBI": [0.46]}}, "height_of_its_lowest_In_over_the_outermost_Si_ang": 2.0, "its_most_changed_bonds_free_and_adsorbed_ang": {"In–Cl": [[2.298, 2.704], [2.298, 2.704], [2.298, 2.309]]}, "angles_free_and_adsorbed_deg": {"at its bonded In": [[120.0, 120.0, 120.0], [97.9, 98.0, 100.2]]}, "largest_move_in_the_slab_but_for_H_ang": {"Co": 0.14}, "shortest_distance_to_its_periodic_images_ang": 7.11}, "parts_of_the_energy_eV": {"straining_the_slab": 0.19, "straining_the_adsorbate": 2.4, "joining_the_two_in_those_shapes": -5.27}, "rVV10's_term_within_the_whole_eV": -0.48, "bader_charges_e": {"net_on_the_adsorbate's_atoms": -0.82, "at_its_closest_bonds_before_and_after": {"surface Co": [-1.02, -1.01], "adsorbate Cl (which had bonds to 1 In)": [-0.54, -0.71], "adsorbate In (which had bonds to 3 Cl)": [1.62, 1.16], "surface Si": [0.41, 0.84]}}, "dipole_of_the_free_adsorbate_debye": 0.0, "work_function_clean_and_covered_eV": [5.33, 5.59], "d_band_centre_of_the_clean_site_from_the_fermi_level_eV": {"Co": -1.27}, "vibrations": {"about": "Harmonic and unscaled. The slab is fixed but for atoms bonded to the adsorbate (unless 6.5 or more times as heavy as their partner), so some modes are partly the slab's. The zero-point change is with all of it fixed. The adsorbed list has only modes with over 12% of their kinetic energy on the adsorbate, so it may lack the Co–In, Si–Cl and In–Si stretching against the surface, in which mostly the slab's lighter atom moves. Modes against the surface are rough, and those under 100 cm⁻¹ aren't listed.", "free_per_cm": [392, 392, 344], "adsorbed_per_cm": [403, 383, 379, 362, 271, 237, 157, 156, 137, 133], "change_of_zero_point_energy_on_adsorption_eV": 0.02}, "structure": {"about": "In Å, from the slab's nearest atom, with z along the outward normal.", "cell_ang": [[11.259, 0.0, 0.0], [-5.629, 9.75, 0.0], [0.0, 0.0, 29.0]], "adsorbate": ["In 0.23 -2.36 1.98", "Cl -0.22 0.29 2.19", "Cl -2.30 -3.30 2.19", "Cl 0.90 -2.75 4.16"], "nearest_atoms_of_the_slab": ["Si 0.00 0.00 0.00", "Si -1.93 -3.34 0.00", "Co 0.01 -2.23 -0.51", "Si 1.95 -3.35 0.00", "Co -3.77 -2.22 -0.77", "Co -1.89 1.03 -0.77", "Co 1.89 1.01 -0.71", "Co -1.86 -5.48 -0.71", "Si 1.88 -1.17 -1.41", "Si 0.02 -4.39 -1.41"]}}, "as_the_other_functionals_relaxed_it": {"rev-vdW-DF2": {"lattice_longer_by_percent": 0.8, "bond_from_its_In_to_Co_ang": 2.52}}, "orbital_levels_from_the_vacuum_eV": {"about": "An empty level within 1.2 eV of the vacuum is left out.", "r²SCAN+rVV10": {"free_adsorbate": {"highest_filled": -8.33, "lowest_empty": -3.54}}}, "runs_below": "They are those on the slab with its adsorbate, and any that ran out of memory. The references' had like inputs, and are left out with their warnings. The first steps were stopped after six on purpose, which the DFT code can call a failure.", "run_times": ["relaxations with a learned potential, and not DFT (85 atoms): 27 s on one shared H100.", "search for poses with the learned potential PET-MAD-S 1.6.0 and D3 (85 atoms): 1,376 s on 16 vCPUs (AMD EPYC).", "r²SCAN+rVV10 first steps from several poses in the DFT code, 4 runs (85 atoms): 605 to 1,695 s each on 8 vCPUs (AMD EPYC, Intel Xeon).", "r²SCAN+rVV10 relaxation, 4 runs (85 atoms): 223 to 1,156 s each on 8 vCPUs (AMD EPYC, Intel Xeon).", "r²SCAN+rVV10 forces at displaced structures, for vibrations, in the DFT code (85 atoms): 4,710 s on 8 vCPUs (AMD EPYC).", "r²SCAN+rVV10 single point, 2 runs (85 atoms): 393 to 1,012 s each on 8 vCPUs (Intel Xeon).", "rev-vdW-DF2 relaxation, 2 runs (85 atoms): 213 to 222 s each on 8 vCPUs (AMD EPYC, Intel Xeon).", "rev-vdW-DF2 single point, 2 runs (85 atoms): 57 to 76 s each on 8 vCPUs (AMD EPYC).", "vdW-DF2 relaxation, 2 runs (85 atoms): 492 to 1,137 s each on 8 vCPUs (Intel Xeon).", "vdW-DF2 single point, 2 runs (85 atoms): 192 to 277 s each on 8 vCPUs (Intel Xeon)."]}